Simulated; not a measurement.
{"formula": "Na2NiO3", "space_group": "Fddd", "property": "electric field gradients and quadrupole couplings", "method": {"name": "r²SCAN+U (U = 2.4 eV on Ni)", "program": "our DFT code", "known_error": "In our tests on 74 crystals, none a known magnet or with a U, 83 quadrupole couplings lay typically 10% from the measured ones, but small ones can be far off, and in four salts with nearly degenerate d orbitals Fe's Mössbauer splittings were mostly 1.6 to 3 times too large."}, "notes": ["The gradients are for atoms at rest. Vzz is the tensor's principal value of largest size. A coupling is the size of eQVzz/h, for the isotope's tabulated quadrupole moment Q (Stone, IAEA, INDC(NDS)-0833, 2021). A site's number counts its element's sites in the structure's order.", "The gradient at Ni is less sure than the known error says. In our repeats of gradients over 0.3 × 10²¹ V/m² that passed our other checks, our DFT code's and VASP's sizes differed by over a quarter at 17 of 48 sites of Ni and 12 of 44 of Ir, against 4% of all others.", "The remaining notes are on the crystal's structure and ground state.", "In a compound of low-spin Fe, Co or Ni without moments, the gap in r²SCAN+U can be too wide as well as too narrow."], "caution": "The crystal's structure or ground state is in some doubt; see the notes after the results.", "structure": {"origin_choice": 2, "cell": {"a": 6.253, "b": 8.578, "c": 17.617}, "sites": [["Na", "16g", 0.125, 0.125, 0.0473], ["Na", "16g", 0.125, 0.125, 0.3688], ["Ni", "16g", 0.125, 0.125, 0.5413], ["O", "16e", 0.4308, 0.125, 0.125], ["O", "32h", 0.0995, 0.3497, 0.7181]], "relaxed_in": "r²SCAN+U (U = 2.4 eV on Ni)", "starting_structure": "a guess, made by putting other elements into another crystal's structure, and relaxing or resizing it with learned potentials"}, "values": {"sites": {"Na1": {"Vzz_1e21_V_per_m2": -1.92, "asymmetry": 0.06, "Vzz_axis": "at 39° to its shortest bond (to O)", "isotope": "23Na", "quadrupole_coupling_size_MHz": 4.83, "highest_NQR_line_MHz": 2.41}, "Na2": {"Vzz_1e21_V_per_m2": -2.04, "asymmetry": 0.48, "Vzz_axis": "at 18° to its shortest bond (to O)", "isotope": "23Na", "quadrupole_coupling_size_MHz": 5.14, "highest_NQR_line_MHz": 2.67}, "Ni": {"Vzz_1e21_V_per_m2": 1.45, "asymmetry": 0.39, "isotope": "61Ni", "quadrupole_coupling_size_MHz": 5.68, "highest_NQR_line_MHz": 2.91}, "O1": {"Vzz_1e21_V_per_m2": -14.2, "asymmetry": 0.37, "isotope": "17O", "quadrupole_coupling_size_MHz": 8.8, "highest_NQR_line_MHz": 2.57}, "O2": {"Vzz_1e21_V_per_m2": -14.0, "asymmetry": 0.43, "isotope": "17O", "quadrupole_coupling_size_MHz": 8.66, "highest_NQR_line_MHz": 2.51}}}, "ground_state": {"method": "r²SCAN+U", "program": "our DFT code", "energy_above_hull_meV_per_atom": 30, "magnetic_order": "none"}, "notes_on_the_results": {"notes": ["The remaining notes are on the crystal's structure and ground state.", "Another structure of this formula, one from the Materials Project in space group C2/m, lies 8 meV per atom below the crystal."]}, "run_times": {"this_property": ["Our DFT code, r²SCAN+U single point with electric field gradients (24 atoms, 189 k-points): 18 s on 16 vCPUs (Intel Xeon)."]}}